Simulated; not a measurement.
{"formula": "TiSnO3", "space_group": "I4/m", "property": "point defect", "of": {"defect": "O vacancy", "site": ["O", "8h", 0.0541, 0.7581, 0]}, "method": {"name": "HSE06 supercell at one k-point, with the atoms held where r²SCAN+rVV10 left them after a search in PBEsol, and corrected for its size", "program": "VASP 6.6.1, with our DFT code for the band gap and the permittivities, and pydefect 0.10.1 for the correction", "known_error": "Seven anion vacancies' levels were 0.5 eV from measured ones on average."}, "notes": ["VASP then ran HSE06 on four of the defect's structures and on the perfect cell, with the atoms held. Those are the states that were stable in r²SCAN or might become so, and the hybrid hasn't tested any other charge. The valence-band top is the perfect cell's highest level, moved by r²SCAN's step from its k-point to the true top, and the gap of 2.2 eV is HSE06's by our DFT code. These values leave out spin–orbit coupling, which hardly changes the ground state's gap.", "The remaining notes are on the crystal's structure and ground state.", "The gap in r²SCAN+rVV10 is typically 20 to 30% too narrow, by our tests."], "caution": "Some of these results are doubtful; see the notes after them.", "values": {"host_band_gap_eV": 2.16, "stable_charges": [2, 1, 0], "further_charges_may_be_stable": true, "transition_levels": [{"charges": "+2/+1", "above_valence_band_eV": 1.6, "below_conduction_band_eV": 0.55}, {"charges": "+1/0", "above_valence_band_eV": 2.07, "below_conduction_band_eV": 0.08}]}, "structure": {"cell": {"a": 12.272, "c": 3.739}, "sites": [["Ti", "8h", 0.0366, 0.3563, 0], ["Sn", "8h", 0.3261, 0.3611, 0], ["O", "8h", 0.0541, 0.7581, 0], ["O", "8h", 0.1055, 0.5233, 0], ["O", "8h", 0.1697, 0.2898, 0]], "relaxed_in": "r²SCAN+rVV10", "starting_structure": "a guess, made by putting other elements into another crystal's structure, and relaxing or resizing it with learned potentials"}, "ground_state": {"method": "r²SCAN+rVV10", "program": "our DFT code", "energy_above_hull_meV_per_atom": 55, "magnetic_order": "none"}, "notes_on_the_results": {"notes": ["By its imaginary polar vibration the perfect crystal would distort at 0 K, and these numbers are for the undistorted form.", "Charges from +2 to 0 were calculated, in a supercell of 60 atoms whose images lie 10.3 Å apart. There, at one mean-value k-point, away from Γ, VASP relaxed seven defect structures with PBEsol, and then, with r²SCAN+rVV10, the best at each charge that the defect held. A relaxation stops, often at its first step in the second functional, once it is predicted to gain under 4 meV more in the first or 8 meV in the second, and that gain is counted. One that runs out of steps may have up to 50 meV left. The size correction (after Kumagai and Oba) uses a static permittivity taken as 28 to over 200 by axis. In our DFT code's perturbation theory with r²SCAN a polar vibration is imaginary, at 48i cm⁻¹, so the crystal has no static permittivity of its own, and that vibration is taken as real and very soft. Of three sites it is on the one that is lowest at a charge of +2, by 0.42 and 1.58 eV in PBEsol. Its other charges were started only there, and on another site its levels may differ.", "As the Fermi level rises through the gap, the defect's charge goes from +2 to +1, then 0. (+2/+1) lies 1.60 eV above the valence-band top and 0.55 eV below the conduction-band bottom. (+1/0) lies 2.07 eV above the valence-band top and 0.08 eV below the conduction-band bottom. No negative state was found to be stable in the gap.", "Counting from the valence-band top, the study from r²SCAN+rVV10's energies, in the same gap, has (+2/+1) at 1.60 eV; (+1/0) at 1.81 eV.", "At a charge of +2, its nearest Ti (at first 1.79 Å away) moves about 0.35 Å outwards. At a charge of +1, with one unpaired electron and 84% of the atoms' spin on one Ti, its nearest Ti (at first 1.79 Å away) moves about 0.25 Å outwards. At a charge of 0, its nearest Ti (at first 1.79 Å away) moves about 0.1 Å outwards.", "No run was made at a negative charge, since the search stops where PBEsol shows no level of the defect's own for more electrons, so such a state isn't ruled out.", "The remaining notes are on the crystal's structure and ground state.", "Another structure of this formula, one from the Materials Project in space group R-3, lies 28 meV per atom below the crystal."]}, "run_times": {"this_property": ["Our DFT code, r²SCAN single point, 2 runs (20 atoms): 15 s (48 k-points) and 26 s (135 k-points) on 4 vCPUs (AMD EPYC).", "Our DFT code, r²SCAN single point with band energies (20 atoms, 48 k-points, bands at 36 k-points): 6 s on 16 vCPUs (AMD EPYC).", "Our DFT code, r²SCAN single point with band energies (20 atoms, 48 k-points, bands at 8 k-points): 11 s on 4 vCPUs (AMD EPYC).", "Our DFT code, HSE06 single point with band energies (20 atoms, 81 k-points, bands at 3 k-points): 2.7 min on 16 vCPUs (AMD EPYC).", "Our DFT code, r²SCAN single point with band energies (20 atoms, 81 k-points, bands at 4 k-points): 14 s on 4 vCPUs (AMD EPYC).", "Our DFT code, r²SCAN DFPT Γ-point phonons, permittivity and Born charges with their ground state (20 atoms, 81 k-points, further k-points of its own for the field's response): 72 s on 16 vCPUs (AMD EPYC).", "pydefect, finite-size charge corrections, 14 runs: 2 to 4 s each on 4 vCPUs, summing to 37 s.", "Its runs, timed or not, include those on the perfect crystal, and the semilocal search for the defect's structures."]}}